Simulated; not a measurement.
{"formula": "TiCo4Rh", "space_group": "F-43m", "property": "relaxed structure and formation energy", "method": {"name": "r²SCAN", "program": "dft", "known_error": "On magnetic metals in our tests, it missed measured formation enthalpies by 0.08 eV per atom and volumes by 2% on average. Its competing phases and elements may have used any of our builds. Put on one zero, their energies agreed within 0.13 meV per atom in nine of ten, but about one magnetic run in fifty ended in another state."}, "notes": ["A learned potential took the relaxation's first steps, and DFT finished it. No distortion of lower symmetry was looked for, except any that an order of spins or orbitals brings, so the crystal may be unstable against one.", "The hull is built from a list of measured and predicted phases of these elements, in the same method. Most of those were relaxed by a learned potential and then loosely by DFT, which in a few left the potential's cell as it was.", "In our tests the cohesive energies of 22 transition metals missed by 0.4 eV per atom on average, and a compound carries its elements' errors in proportion.", "The states at the Fermi level are averaged over about 0.1 eV.", "The formation energy is relative to ω-Ti (lower in r²SCAN than its usual form), ferromagnetic fcc Co (lower in r²SCAN than its usual form) and fcc Rh.", "Our list of phases has no other structure of this formula, so none was compared.", "r²SCAN puts the magnetic metals Cr, Fe and Co too low in energy beside many of their compounds, so one that has been made can seem unstable, most of all where that element is among its competing phases. In our tests, the formation energies of CoSb, Co₂P, Zr₂Co, HfCo₂, FeGe, FeSi and Cr₃Si lay about 0.1 to 0.2 eV per atom above measured ones, but those of Pt's alloys with Cr or Fe (CrPt₃, FePt, FePt₃ and Fe₃Pt) lay about as far below.", "The calculation leaves out spin–orbit coupling, which is strong on Rh, and can change or remove the moments, and with them the order and any gap.", "r²SCAN can give a metal moments that are too large, or that the real one lacks, and can choose the wrong order."], "values": {"formation_energy_eV_per_atom": -0.224, "energy_above_hull_meV_per_atom": 56, "cohesive_energy_eV_per_atom": 5.06, "band_gap_eV": 0.0, "states_at_fermi_level_per_eV_per_atom": 0.7, "unenhanced_sommerfeld_coefficient_mJ_per_K2_per_mol_of_atoms": 1.65, "density_g_per_cm3": 8.8, "volume_Å3_per_atom": 12.16, "magnetic_order": "ferrimagnetic", "kind_of_order_is_decided_in_this_method": true, "net_moment_μB_per_formula_unit": 6.8, "dimensions_of_bonding": 3, "is_polar": false, "nearest_neighbours_Å": {"Co–Co": 2.34, "Co–Rh": 2.75, "Ti–Co": 2.75}, "neighbours": {"Ti": "12 Co at 2.75 Å and 4 Rh at 2.87 Å", "Co": "6 Co (3 at 2.34 and 3 at 2.35 Å), 3 Ti at 2.75 Å and 3 Rh at 2.75 Å [icosahedron]", "Rh": "12 Co at 2.75 Å and 4 Ti at 2.87 Å"}, "lowest_mixture_of_other_formulas": [{"formula": "Co", "share_of_atoms": 0.636}, {"formula": "Ti9Rh11", "space_group": "I4/m", "share_of_atoms": 0.303, "formation_energy_eV_per_atom": -0.842, "structure_is_from": "our own calculations"}, {"formula": "TiCo", "space_group": "Pm-3m", "share_of_atoms": 0.061, "formation_energy_eV_per_atom": -0.408, "structure_is_from": "the Materials Project"}], "energy_above_that_mixture_meV_per_atom": 56}, "structure": {"cell": {"a": 6.633}, "sites": [["Ti", "4a", 0, 0, 0], ["Co", "16e", 0.6251, 0.6251, 0.6251], ["Rh", "4c", 0.25, 0.25, 0.25]], "relaxed_in": "r²SCAN", "before_relaxation": {"source": "a calculated one from the Alexandria database", "space_group": "F-43m", "cell": {"a": 6.664}, "sites": [["Ti", "4a", 0, 0, 0], ["Co", "16e", 0.6247, 0.6247, 0.6247], ["Rh", "4c", 0.25, 0.25, 0.25]]}}, "run_times": {"relaxation_and_ground_state": ["The learned potential PET-OMat, first guess at the structure, which DFT may not use (6 atoms): 14 s on 4 vCPUs (AMD EPYC).", "r²SCAN single point, 2 runs (6 atoms, spin-polarised): 9 s (5×5×5 k-mesh) and 11 s (432 k-points, light settings) on 4 vCPUs (AMD EPYC).", "r²SCAN relaxation (6 atoms, 8×8×8 k-mesh, spin-polarised, 4 steps): 12 s on 4 vCPUs (AMD EPYC).", "r²SCAN relaxation (6 atoms, 8×8×8 k-mesh, spin-polarised, 12 steps): 78 s on 16 vCPUs (Intel Xeon).", "r²SCAN single point, 17 runs: from 4 s (6 atoms, 432 k-points, light settings) to 63 s (6 atoms, 1,296 k-points, spin-polarised) on 4 vCPUs, summing to 4.9 min.", "r²SCAN single point (12 atoms, 216 k-points, spin-polarised, light settings): 18 s on 16 vCPUs (AMD EPYC).", "r²SCAN single point with band energies (6 atoms, 11×11×11 k-mesh, bands at 108 k-points, spin-polarised): 22 s on 4 vCPUs (AMD EPYC).", "Together these used 50 vCPU-minutes."]}}